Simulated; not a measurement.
{"formula": "CrNb2O6", "space_group": "C2/m", "property": "relaxed structure and formation energy", "method": {"name": "r²SCAN+U (U = 1 eV on Cr)", "program": "dft", "known_error": "On oxides and halides with a U in our tests, it missed measured formation enthalpies by 0.03 eV per atom and volumes by 1% on average. Its competing phases and elements may have used any of our builds. Put on one zero, their energies agreed within 0.13 meV per atom in nine of ten, but about one magnetic run in fifty ended in another state."}, "notes": ["A learned potential took the relaxation's first steps, and DFT finished it. No distortion of lower symmetry was looked for, except any that an order of spins or orbitals brings, so the crystal may be unstable against one.", "The hull is built from a list of measured and predicted phases of these elements, in the same method. Most of those were relaxed by a learned potential and then loosely by DFT, which in a few left the potential's cell as it was.", "The energies of the metals with a U, and of O₂, F₂ and Cl₂, each have a shift that is fitted to measured formation enthalpies.", "A label such as O1 counts that element's sites, in the structure's order.", "The formation energy is relative to Cr's fitted energy, bcc Nb and O₂'s fitted energy.", "Its gap is called direct or indirect in the zone of the magnetic cell, which is twice as large as the crystal's primitive cell and folds its bands.", "In our tests on oxides, the gap in r²SCAN with a U missed measured ones by 0.5 eV on average, and was about as often too wide as too narrow.", "r²SCAN+U can choose the wrong magnetic order, or give one to a crystal that really has none."], "caution": "Some of these results are doubtful; see the notes after them.", "structure": {"cell": {"a": 9.849, "b": 3.775, "c": 6.649, "beta": 114.81}, "sites": [["Cr", "2a", 0, 0, 0], ["Nb", "4i", 0.1835, 0, 0.6461], ["O", "4i", 0.0163, 0, 0.709], ["O", "4i", 0.3026, 0, 0.4301], ["O", "4i", 0.3483, 0, 0.9044]], "relaxed_in": "r²SCAN+U (U = 1 eV on Cr)", "before_relaxation": {"source": "a calculated one from the Alexandria database", "space_group": "C2/m", "cell": {"a": 10.001, "b": 3.831, "c": 6.814, "beta": 114.74}, "sites": [["Cr", "2a", 0, 0, 0], ["Nb", "4i", 0.1837, 0, 0.6453], ["O", "4i", 0.0183, 0, 0.7101], ["O", "4i", 0.3027, 0, 0.4309], ["O", "4i", 0.3476, 0, 0.9016]]}}, "values": {"formation_energy_eV_per_atom": -2.74, "energy_above_hull_meV_per_atom": 60, "band_gap_eV": 1.32, "gap_is_direct": false, "least_direct_gap_eV": 1.45, "density_g_per_cm3": 4.94, "volume_Å3_per_atom": 12.47, "magnetic_order": "antiferromagnetic", "kind_of_order_is_decided_in_this_method": true, "net_moment_μB_per_formula_unit": 0.0, "dimensions_of_bonding": 3, "is_polar": false, "nearest_neighbours_Å": {"Nb–O": 1.8, "Cr–O": 2.01}, "neighbours": {"Cr": "6 O (2 at 2.01 and 4 at 2.32 Å, the nearest two 180° apart) [CrO₆ octahedron, uneven bonds, angles 71 to 109°]", "Nb": "6 O at 1.80 to 2.36 Å [NbO₆ octahedron, uneven bonds, angles 74 to 108°]", "O1": "2 Nb at 1.86 and 2.36 Å and 1 Cr at 2.01 Å", "O2": "3 Nb (2 at 1.97 and 1 at 2.20 Å)", "O3": "1 Nb at 1.80 Å and 2 Cr at 2.32 Å"}, "shortest_distances_of_other_pairs_Å": {"Nb–Nb": 3.31, "Cr–Nb": 3.52, "Cr–Cr": 3.78}, "lowest_mixture_of_other_formulas": [{"formula": "CrNbO4", "space_group": "C2/m", "share_of_atoms": 0.667, "formation_energy_eV_per_atom": -2.755, "structure_is_from": "Alexandria"}, {"formula": "NbO2", "space_group": "I4_1/a", "share_of_atoms": 0.333, "formation_energy_eV_per_atom": -2.891, "structure_is_from": "the Materials Project"}], "energy_above_that_mixture_meV_per_atom": 60}, "notes_on_the_results": {"notes": ["Through its 6 O, Cr shares edges with 2 Cr, and corners with 8 Nb. Through its 6 O, Nb shares edges with 3 Nb, and corners with 4 Cr and 2 Nb (Nb–O–Nb 146°).", "Another structure of this formula, one built by analogy with a form of CrTa₂O₆, in space group P4_2/mnm, lies 56 meV per atom below the crystal. That structure has a formation energy of −2.796 eV per atom and 11.2 Å³ per atom, and is listed with 18 atoms in its primitive cell. On its own mesh of k-points, that structure's gap is 0.3 eV in r²SCAN+U (a full calculation may find another magnetic order, and a gap that differs by about 1 eV).", "Occupations of the d shells' natural orbitals, out of 1 for each spin, with U = 1 eV on Cr: Cr, majority 0.99, 0.98, 0.97, 0.93, 0.21 and minority 0.15, 0.07, 0.05, 0.04, 0.03.", "The electrons with a U may settle in several states, and this is the lowest that a search found in this cell."]}, "run_times": {"relaxation_and_ground_state": ["The learned potential PET-OMat, first guess at the structure, which DFT may not use (9 atoms): 7 s on 4 vCPUs (Intel Xeon).", "r²SCAN+U single point, 16 runs (spin-polarised): from 7 s (9 atoms, 60 k-points, light settings) to 22 s (9 atoms, 100 k-points) on 4 vCPUs, summing to 3.0 min.", "r²SCAN+U single point, 6 runs (spin-polarised): from 9 s (36 atoms, 18 k-points, light settings) to 15 s (36 atoms, 20 k-points, light settings) on 16 vCPUs, summing to 73 s.", "r²SCAN+U search for the lowest filling of the orbitals, 2 runs (spin-polarised, light settings): 6 s (18 atoms, 15 k-points) and 10 s (9 atoms, 30 k-points) on 4 vCPUs.", "r²SCAN+U relaxation (9 atoms, 100 k-points, spin-polarised, 7 steps): 12 s on 16 vCPUs (AMD EPYC).", "r²SCAN+U single point with band energies, 2 runs (18 atoms, 200 k-points, spin-polarised): 16 s (bands at 50 k-points) and 27 s (bands at 104 k-points) on 16 vCPUs (AMD EPYC).", "Together these used 48 vCPU-minutes."]}}